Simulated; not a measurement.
{"formula": "CaGe2O5", "space_group": "P-1", "property": "point defect", "of": {"defect": "Sb on Ge's site", "site": ["Ge", "1b", 0, 0, 0.5]}, "method": {"name": "DD-RSH-CAM supercell at one k-point, with the atoms held where r²SCAN left them after a search in PBEsol, and corrected for its size", "program": "VASP 6.6.1, with our DFT code for the band gap and the permittivities, and pydefect 0.10.1 for the correction", "known_error": "Seventeen donors' levels were 0.19 eV from measured ones on average, but the six deeper than 0.1 eV were 0.4 off and the worst 1.7."}, "notes": ["Charges from +1 to −1 were calculated, in a supercell of 80 atoms whose images lie 9.9 Å apart. There, at one mean-value k-point, away from Γ, VASP relaxed twelve defect structures with PBEsol, and then, with r²SCAN, the best at each charge that the defect held. A relaxation stops, often at its first step in the second functional, once it is predicted to gain under 4 meV more in the first or 8 meV in the second, and that gain is counted. One that runs out of steps may have up to 50 meV left. The size correction (after Kumagai and Oba) uses a static permittivity of 10.7 to 12.1 by axis. Of three sites it is on the one that is lowest at a charge of +1, by 0.05 and 1.43 eV in PBEsol. Its other charges were started only there, and on another site its levels may differ.", "VASP then ran DD-RSH-CAM on four of the defect's structures and on the perfect cell, with the atoms held. Those are the states that were stable in r²SCAN or might become so, and the hybrid hasn't tested any other charge. The valence-band top is the perfect cell's highest level, moved by r²SCAN's step from its k-point to the true top, and the gap of 6.4 eV is DD-RSH-CAM's by our DFT code. DD-RSH-CAM's share of exact exchange falls from 100% at short range to 28% at long range, which is the inverse of the crystal's electronic permittivity, and is half way between at 0.3 Å.", "Only the nearest neighbours are listed, so longer bonds may be left out.", "In our tests on nine oxides of Zn, Cd or main-group metals, DD-RSH-CAM's gap was always wider than the measured one, by 0.7 eV on average. So this gap may be too wide, and levels may lie nearer one edge or both than is given.", "The remaining notes are on the crystal's structure and ground state.", "The gap in r²SCAN is typically 20 to 30% too narrow, by our tests."], "caution": "Some of these results are doubtful; see the notes after them.", "values": {"host_band_gap_eV": 6.35, "stable_charges": [1, -1], "transition_levels": [{"charges": "+1/-1", "above_valence_band_eV": 5.72, "below_conduction_band_eV": 0.63}]}, "structure": {"cell": {"a": 5.424, "b": 5.536, "c": 6.882, "alpha": 105.19, "beta": 101.96, "gamma": 106.73}, "sites": [["Ca", "2i", 0.3387, 0.6807, 0.2308], ["Ge", "1a", 0, 0, 0], ["Ge", "1b", 0, 0, 0.5], ["Ge", "2i", 0.3113, 0.6807, 0.7421], ["O", "2i", 0.068, 0.9299, 0.2459], ["O", "2i", 0.0787, 0.6851, 0.8849], ["O", "2i", 0.2597, 0.3571, 0.5812], ["O", "2i", 0.3, 0.8867, 0.589], ["O", "2i", 0.3777, 0.2346, 0.0656]], "relaxed_in": "r²SCAN", "starting_structure": "a measured one from the Crystallography Open Database"}, "ground_state": {"method": "r²SCAN", "program": "our DFT code", "energy_above_hull_meV_per_atom": 0, "magnetic_order": "none"}, "notes_on_the_results": {"notes": ["As the Fermi level rises through the gap, the defect's charge goes from +1 to −1. (+1/−1) lies 5.72 eV above the valence-band top and 0.63 eV below the conduction-band bottom. It takes more than one electron at once (negative U), and there the charge 0 lies 0.41 eV higher.", "Counting from the valence-band top, the study from r²SCAN's energies, in HSE06's gap of 4.6 eV, has (+1/0) at 4.06 eV; (0/−1) unsettled at 4.19 eV. That puts (+1/0) 0.56 eV below HSE06's conduction-band bottom. That study's energy at a charge of 0 isn't plain r²SCAN's, whose self-interaction tends to spread a carrier. The trapped electron's energy is taken from its orbital, as calculated in the same structure without that carrier. Not all of that study's levels are settled.", "At a charge of +1, it has 6 O at 1.91 to 2.00 Å, where Ge had 6 O at 1.83 to 1.95 Å. At a charge of −1, it has 5 O at 1.99 to 2.24 Å, where Ge had 6 O at 1.83 to 1.95 Å, and one O atom has moved 1.2 Å away from the defect's site.", "At a charge of −1, DD-RSH-CAM leaves a force of 1.5 eV/Å, net of any in the perfect cell, on an atom, so that state might gain up to some tenths of an eV by relaxing. With self-interaction taken out, the study in r²SCAN traps an electron 0.56 eV from the conduction-band bottom, at a charge of 0. Methods can differ by half an eV or more on such a carrier, even on one structure.", "Another form of this crystal is 2 meV per atom lower, so this one may be unstable to a distortion that this supercell can't hold."]}, "run_times": {"this_property": ["Our DFT code, r²SCAN DFPT permittivity and Born charges with their ground state (16 atoms, 60 k-points, 60-point k-mesh for the density and further k-points of its own for the field's response): 22 s on 16 vCPUs (AMD EPYC).", "Our DFT code, RPA@r²SCAN dielectric matrix at one q-point with its ground state (16 atoms, 4 k-points, 758 empty bands, 150 eV screening cutoff): 13 s on 16 vCPUs (AMD EPYC).", "Our DFT code, DD-RSH-CAM single point (16 atoms, 36 k-points): 45 s on 16 vCPUs (AMD EPYC).", "Our DFT code, DD-RSH-CAM's screened stand-in single point with band energies (16 atoms, 36 k-points, bands at 1 k-point): 61 s on 16 vCPUs (AMD EPYC).", "Our DFT code, r²SCAN single point (16 atoms, 60 k-points): 7 s on 4 vCPUs (AMD EPYC).", "Our DFT code, HSE06 single point with band energies (16 atoms, 36 k-points, bands at 1 k-point): 27 s on 16 vCPUs (AMD EPYC).", "Our DFT code, r²SCAN single point with band energies (16 atoms, 120 k-points, bands at 4 k-points): 8 s on 16 vCPUs (AMD EPYC).", "Our DFT code, r²SCAN DFPT Γ-point phonons, permittivity and Born charges with their ground state (16 atoms, 60 k-points, 60-point k-mesh for the density and further k-points of its own for the field's response): 38 s on 16 vCPUs (AMD EPYC).", "pydefect, finite-size charge corrections, 19 runs: 2 to 5 s each on 4 vCPUs (AMD EPYC), summing to 55 s.", "Its runs, timed or not, include those on the perfect crystal, and the semilocal search for the defect's structures."]}}